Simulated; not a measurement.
{"formula": "Sc6Fe2Au", "space_group": "Immm", "property": "altermagnetism and spin splitting", "method": {"name": "r²SCAN", "program": "dft", "known_error": "Its classing of a given order agreed with a second analysis for all 137 antiferromagnets in our tests, so it is as sure as the calculated order and structure."}, "notes": ["The values leave out spin–orbit coupling.", "The remaining notes are on the crystal's structure and ground state.", "r²SCAN puts the magnetic metals Cr, Fe and Co too low in energy beside many of their compounds, so one that has been made can seem unstable, most of all where that element is among its competing phases.", "r²SCAN can give a metal moments that are too large, or that the real one lacks, and can choose the wrong order."], "structure": {"cell": {"a": 8.755, "b": 8.873, "c": 9.26}, "sites": [["Sc", "8l", 0, 0.2062, 0.1798], ["Sc", "8m", 0.3006, 0, 0.2434], ["Sc", "8n", 0.3161, 0.2778, 0], ["Fe", "4e", 0.1287, 0, 0], ["Fe", "4i", 0, 0, 0.3831], ["Au", "2b", 0, 0.5, 0.5], ["Au", "2d", 0.5, 0, 0.5]], "relaxed_in": "r²SCAN", "starting_structure": "a calculated one from the Alexandria database"}, "values": {"is_altermagnet": false, "largest_spin_moment_within_a_sphere_μB": 2.14}, "ground_state": {"method": "r²SCAN", "program": "dft", "energy_above_hull_meV_per_atom": 83, "magnetic_order": "antiferromagnetic"}, "notes_on_the_results": {"notes": ["In the calculated order, spins are parallel out to 3.72 Å, and opposed in all of the Fe1–Fe2 pairs at 5.61 Å and in none at 5.82 Å. An element's sites are numbered as they come in the structure. The real crystal's pattern can be another.", "It isn't an altermagnet, since a translation takes one spin's atoms to the other's, which makes the two spins' bands the same at every k-point. None of the orders that were searched is one."]}}